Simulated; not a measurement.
{"formula": "ScIn3F6", "space_group": "Fmmm", "property": "refractive index and optical absorption", "method": {"name": "r²SCAN by independent particles, moved to HSE06's gap, without excitons, local fields, phonons or spin–orbit coupling", "program": "dft", "known_error": "In our tests on 54 crystals with direct gaps over 1.2 eV, it missed the refractive index measured below the gap by 3% on average, while Abbe numbers were about a quarter too high, and absorption near the edge was often only half the measured."}, "notes": ["The onsets share the error of HSE06's gap. In our tests on 31 oxides and halides of Zn, Cd, Ga, In, Ge, Sn or Sb, HSE06's gap was nearly always narrower than the measured one, by 0.55 eV on average.", "Coordinates of k are in the reciprocal axes of the conventional cell.", "The remaining notes are on the crystal's structure and ground state.", "The gap of a halide in r²SCAN is typically 25 to 35% too narrow, by our tests."], "structure": {"cell": {"a": 7.647, "b": 9.018, "c": 11.025}, "sites": [["Sc", "4a", 0, 0, 0], ["In", "4b", 0, 0, 0.5], ["In", "8f", 0.25, 0.25, 0.25], ["F", "8h", 0, 0.2222, 0], ["F", "16n", 0.1889, 0, 0.1289]], "relaxed_in": "r²SCAN", "starting_structure": "a calculated one from the Alexandria database"}, "values": {"refractive_index_at_long_wavelengths": 2.09, "electronic_permittivity": 4.36, "refractive_index_at_589_nm": 2.56, "refractive_index_at_589_nm_by_polarisation": {"along a": 3.29, "along b": 2.06, "along c": 2.15}, "birefringence_at_long_wavelengths": 0.405, "birefringence_at_589_nm": 1.225, "abbe_number": null, "onset_of_direct_absorption_at_1_per_μm_eV": 2.15, "onset_above_band_gap_eV": 0.11, "onset_of_direct_absorption_at_10_per_μm_eV": 2.39, "direct_absorption_at_589_nm_per_μm": 0, "efficiency_of_an_ideal_solar_cell_0.5_μm_thick_by_direct_absorption_percent": 18.3}, "ground_state": {"method": "r²SCAN", "program": "dft", "energy_above_hull_meV_per_atom": 133, "magnetic_order": "none"}, "notes_on_the_results": {"notes": ["Every transition is moved up by 0.48 eV, which makes the least direct gap 2.15 eV, as in HSE06. The band gap in HSE06 is 2.04 eV, and without phonons nothing is absorbed between the two.", "The transition across r²SCAN's least direct gap, at the zone-boundary point k = (0, 0, 1), is allowed: its Kane energy 2|p|²/m is 2.35 eV, as a mean over polarisations (7.1 along a, 0.00 along b and 0.00 along c).", "Some polarisation reaches 1 per μm at 2.15 eV, and at 2.47 eV all of them do, a spread of 0.32 eV. By axis, it is first reached at 2.15 eV along a, 2.40 eV along b and 2.47 eV along c.", "Up to 9 eV, the mean ε₂, smoothed by 0.1 eV, has peaks of 3.8 at 3.0 eV, 4.2 at 4.0 eV, 4.4 at 5.7 eV and 2.4 at 7.7 eV.", "The mean index rises by 0.2663 from 656 to 486 nm, for an Abbe number of 5.9, which doesn't count, since the crystal absorbs at or near those wavelengths.", "Sunlight (AM1.5G) offers 13.8 mA/cm² above the band gap of 2.04 eV, of which a film 500 nm thick on a mirror, with no reflection at its front, absorbs 11.5 by direct transitions. With only the radiative loss of a perfect absorber with that gap, a film's efficiency would be 18.3%."]}, "run_times": {"this_property": ["HSE06 single point with band energies (10 atoms, 4×4×4 k-mesh, bands at 3 k-points): 17 s on 16 vCPUs (AMD EPYC).", "r²SCAN single point with independent-particle optics (10 atoms, 105 k-points, 89 bands, k·p interpolation between the k-points): 47 s on 4 vCPUs (Intel Xeon).", "r²SCAN single point with independent-particle optics (10 atoms, 105 k-points, 1 k-point for the optics, 22 empty bands): 18 s on 4 vCPUs (Intel Xeon).", "Together these used 8.9 vCPU-minutes."]}}